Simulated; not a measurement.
{"formula": "Co6AlGe", "space_group": "P4/mmm", "property": "relaxed structure and formation energy", "method": {"name": "r²SCAN", "program": "dft", "known_error": "On magnetic metals in our tests, it missed measured formation enthalpies by 0.08 eV per atom and volumes by 2% on average. Its competing phases and elements may have used one too. Put on one zero, their energies agreed within 0.13 meV per atom in nine of ten, but about one magnetic run in fifty ended in another state."}, "notes": ["A learned potential took the relaxation's first steps, and DFT finished it. No distortion of lower symmetry was looked for, except any that an order of spins or orbitals brings, so the crystal may be unstable against one.", "The hull is built from a list of measured and predicted phases of these elements, in the same method. Most of those were relaxed by a learned potential and then loosely by DFT, which in a few left the potential's cell as it was.", "In our tests the cohesive energies of 22 transition metals missed by 0.4 eV per atom on average, and a compound carries its elements' errors in proportion.", "The states at the Fermi level are averaged over about 0.1 eV.", "A label such as Co1 counts that element's sites, in the structure's order.", "The formation energy is relative to ferromagnetic fcc Co (lower in r²SCAN than its usual form), fcc Al and diamond Ge.", "r²SCAN puts the magnetic metals Cr, Fe and Co too low in energy beside many of their compounds, so one that has been made can seem unstable, most of all where that element is among its competing phases. In our tests, the formation energies of CoSb, Co₂P, Zr₂Co, HfCo₂, FeGe, FeSi and Cr₃Si lay about 0.1 to 0.2 eV per atom above measured ones, but those of Pt's alloys with Cr or Fe (CrPt₃, FePt, FePt₃ and Fe₃Pt) lay about as far below.", "r²SCAN can give a metal moments that are too large, or that the real one lacks, and can choose the wrong order."], "structure": {"cell": {"a": 3.998, "c": 5.657}, "sites": [["Co", "1a", 0, 0, 0], ["Co", "1d", 0.5, 0.5, 0.5], ["Co", "4i", 0, 0.5, 0.247], ["Al", "1b", 0, 0, 0.5], ["Ge", "1c", 0.5, 0.5, 0]], "relaxed_in": "r²SCAN", "before_relaxation": {"source": "a calculated one from the Open Quantum Materials Database", "space_group": "P4/mmm", "cell": {"a": 4.017, "c": 5.68}, "sites": [["Co", "1a", 0, 0, 0], ["Co", "1d", 0.5, 0.5, 0.5], ["Co", "4i", 0, 0.5, 0.2476], ["Al", "1b", 0, 0, 0.5], ["Ge", "1c", 0.5, 0.5, 0]]}}, "values": {"formation_energy_eV_per_atom": -0.134, "energy_above_hull_meV_per_atom": 27, "cohesive_energy_eV_per_atom": 4.61, "band_gap_eV": 0.0, "states_at_fermi_level_per_eV_per_atom": 0.39, "unenhanced_sommerfeld_coefficient_mJ_per_K2_per_mol_of_atoms": 0.92, "density_g_per_cm3": 8.32, "volume_Å3_per_atom": 11.3, "magnetic_order": "ferromagnetic", "kind_of_order_is_decided_in_this_method": true, "net_moment_μB_per_formula_unit": 9.18, "dimensions_of_bonding": 3, "is_polar": false, "nearest_neighbours_Å": {"Co–Co": 2.44, "Co–Ge": 2.44, "Co–Al": 2.46}, "neighbours": {"Co1": "8 Co at 2.44 Å, 4 Ge at 2.83 Å and 2 Al at 2.83 Å", "Co2": "8 Co at 2.46 Å, 4 Al at 2.83 Å and 2 Ge at 2.83 Å", "Co3": "10 Co (4 at 2.44 to 2.46 and 6 at 2.79 to 2.86 Å), 2 Ge at 2.44 Å and 2 Al at 2.46 Å", "Al": "14 Co (8 at 2.46 and 6 at 2.83 Å)", "Ge": "14 Co (8 at 2.44 and 6 at 2.83 Å)"}, "shortest_distances_of_other_pairs_Å": {"Al–Al": 4.0, "Ge–Ge": 4.0, "Al–Ge": 4.0}, "lowest_mixture_of_other_formulas": [{"formula": "Co", "share_of_atoms": 0.5}, {"formula": "CoAl", "space_group": "Pm-3m", "share_of_atoms": 0.25, "formation_energy_eV_per_atom": -0.537, "structure_is_from": "the Materials Project"}, {"formula": "CoGe", "space_group": "Pnma", "share_of_atoms": 0.25, "formation_energy_eV_per_atom": -0.104, "structure_is_by_analogy": true}], "energy_above_that_mixture_meV_per_atom": 27}, "notes_on_the_results": {"notes": ["Another structure of this formula, one built by analogy with a form of Ni₆AlGe, in space group P4/mmm too but with its atoms arranged differently, lies 84 meV per atom above the crystal."]}, "run_times": {"relaxation_and_ground_state": ["The learned potential PET-OMat, first guess at the structure, which DFT may not use (8 atoms): 7 s on 4 vCPUs (Intel Xeon).", "r²SCAN single point, 14 runs: from 6 s (8 atoms, 96 k-points, spin-polarised) to 4.3 min (16 atoms, 486 k-points, spin-polarised) on 4 vCPUs, summing to 12 min.", "r²SCAN single point (16 atoms, 245 k-points, spin-polarised, light settings): 16 s on 16 vCPUs (AMD EPYC).", "r²SCAN single point (16 atoms, 490 k-points, spin-polarised): 4 s on one H100 GPU.", "r²SCAN relaxation, 4 runs (spin-polarised): from 30 s (8 atoms, 400 k-points, 5 steps) to 1.9 min (8 atoms, 400 k-points, 6 steps) on 4 vCPUs, summing to 5.5 min.", "r²SCAN relaxation (16 atoms, 200 k-points, spin-polarised, 7 steps): 5 s on one H100 GPU.", "r²SCAN single point, 5 runs (8 atoms, 490 k-points, spin-polarised, light settings): 40 s to 6.8 min each on 4 vCPUs, summing to 25 min.", "r²SCAN single point (8 atoms, 490 k-points, spin-polarised, light settings): 27 s on one H100 GPU.", "r²SCAN single point, 2 runs (spin-polarised, light settings): 87 s (8 atoms, 490 k-points) and 2.2 min (16 atoms, 256 k-points) on 16 vCPUs.", "r²SCAN single point, with its SCF unconverged, 2 runs (spin-polarised, light settings): 4.3 min (8 atoms, 490 k-points) and 8.2 min (16 atoms, 256 k-points) on 4 vCPUs (Intel Xeon).", "r²SCAN relaxation (8 atoms, 400 k-points, spin-polarised, 2 steps): 59 s on 4 vCPUs (Intel Xeon 6975P-C).", "r²SCAN single point with band energies (8 atoms, 972 k-points, bands at 233 k-points, spin-polarised): 11 s on 16 vCPUs (AMD EPYC).", "Together these used 4.8 vCPU-hours and 36 s of an H100."]}}